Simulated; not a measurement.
{"formula": "CaMn8S16", "space_group": "P-3m1", "property": "lattice thermal conductivity", "of": {"temperature_K": 300}, "method": {"name": "the phonons' Boltzmann equation with three-phonon, four-phonon and isotope scattering but none by electrons or spins, and wave-like tunnelling between branches, on forces from r²SCAN+rVV10", "program": "The DFT code, phono3py 4.13 and FourPhonon 1.3, with our own scripts for the force constants", "known_error": "In our test on six metals, against the lattice's part in published calculations that have the electrons' scattering, three came within 15% and three were about 2 to 4 times too high, and four carbides and nitrides that we checked for their high values were 4 to 9 times too high."}, "notes": ["The crystal is taken as perfectly ordered, and any mixing of its elements on one kind of site, as in a solid solution, would usually lower the conductivity, and greatly if their masses differ widely.", "The conductivity is a mean over directions, for the perfect lattice as it is at 0 K, whether or not that survives to this temperature.", "The force constants were fitted to the forces in 56 randomly displaced supercells, without the long-range forces of Born charges, which need a gap.", "Across weak bonds the value is the least sure: in three layered crystals, other random supercells moved it by 11 to 24%, and the ratio of the best direction to the worst by up to 37%.", "The forces are those of the ferromagnetic state that was calculated, at 0 K. Heat that the spins carry is left out, and so is their scattering of phonons. That scattering would lower the lattice's part, above all where the spins are disordered.", "The strongest bonds set the cubic forces' share, which says little of a loosely held atom.", "The carriers' medians are weighted by the heat that each mode carries, and that of the free path needn't be the product of the other two. These medians follow whichever modes still carry the heat, so more scattering can raise them.", "The carriers' speed along a direction is only its part that way, and the figures that name no direction are of the mean.", "Branches are counted from the lowest at each wavevector.", "The phonons' mesh has 245 wavevectors, and a listed mode's share of the heat is that of all its equivalent wavevectors together. The modes nearest Γ also stand for the longer waves that the mesh misses, so their shares, and those of the lowest frequencies, depend on the mesh.", "Tunnelling between branches is in the conductivity, and is left out of the shares of the heat and of the medians.", "An element's sites are numbered in the order in which the structure lists them.", "The heat capacity and the diffusivity too are the vibrations' alone.", "The supercells' electrons are smeared by 0.2 eV, which weakens any anomaly that comes from the Fermi surface.", "Wavevectors q are in the reciprocal axes of the conventional cell.", "The remaining notes are on the crystal's structure and ground state.", "Without a U, r²SCAN+rVV10 can turn an insulating sulfide or selenide with moments into a metal, as r²SCAN did GaV₄S₈ in our tests, though most such metals had no gap in HSE06 either.", "r²SCAN+rVV10 can give a metal moments that are too large, or that the real one lacks, and can choose the wrong order."], "caution": "The crystal's structure or ground state is in some doubt; see the notes after the results.", "structure": {"cell": {"a": 6.796, "c": 12.05}, "sites": [["Ca", "1a", 0, 0, 0], ["Mn", "2c", 0, 0, 0.2785], ["Mn", "6i", 0.4977, 0.5023, 0.2754], ["S", "2d", "1/3", "2/3", 0.1643], ["S", "2d", "1/3", "2/3", 0.6183], ["S", "6i", 0.1669, 0.8331, 0.3846], ["S", "6i", 0.167, 0.833, 0.8353]], "relaxed_in": "r²SCAN+rVV10", "starting_structure": "a guess, made by putting other elements into another crystal's structure, and relaxing or resizing it with learned potentials"}, "values": {"conductivity_W_per_m_K": 6.8, "conductivity_by_axis_W_per_m_K": {"a": 9.4, "b": 9.4, "c": 1.7}, "isotopically_pure_conductivity_W_per_m_K": 7.0, "conductivity_in_100_nm_grains_W_per_m_K": 4.9, "conductivity_by_axis_within_one_100_nm_grain_W_per_m_K": {"a": 6.9, "b": 6.9, "c": 1.0}, "frequency_below_which_heat_is_carried_in_100_nm_grains_cm-1": {"50%": 84, "90%": 177}, "percent_of_heat_by_the_lowest_three_branches_in_100_nm_grains": 32, "lattice_thermal_diffusivity_mm2_per_s": 3.5, "isochoric_heat_capacity_MJ_per_m3_K": 1.93, "heat_carriers": {"median_free_path_nm": 32, "median_speed_km_per_s": 2.9, "median_lifetime_ps": 10, "percent_of_heat_capacity_that_carries_half_the_heat": 1.9}, "heat_carriers_along_the_best_direction": {"median_speed_km_per_s": 2.5, "median_lifetime_ps": 9.5, "percent_of_heat_capacity_that_carries_half_the_heat": 1.3}, "heat_carriers_along_the_worst_direction": {"median_speed_km_per_s": 1.8, "median_lifetime_ps": 25, "percent_of_heat_capacity_that_carries_half_the_heat": 0.19}, "frequency_below_which_heat_is_carried_cm-1": {"50%": 71, "90%": 163}, "percent_of_heat_by_frequency_cm-1": {"0 to 40": 17, "40 to 60": 26, "60 to 80": 11, "80 to 100": 20, "100 to 120": 5, "120 to 140": 8, "140 to 160": 3, "160 to 180": 4, "180 to 200": 2, "over 200": 4}, "percent_of_heat_by_branch": {"1": 12, "2": 13, "3": 14, "4": 13, "5": 14, "6": 8, "7 to 75": 26}, "modes_that_carry_the_most_heat": [{"branch": 3, "at": "q = (1/7, 0, 0)", "equivalent_wavevectors": 6, "frequency_cm-1": 49, "speed_km_per_s": 5.9, "lifetime_ps": 22, "percent_of_heat": 5.0}, {"branch": 4, "at": "q = (1/7, 0, 1/5)", "equivalent_wavevectors": 6, "frequency_cm-1": 51, "speed_km_per_s": 5.6, "lifetime_ps": 25, "percent_of_heat": 4.2}, {"branch": 4, "at": "q = (0, 1/7, 1/5)", "equivalent_wavevectors": 6, "frequency_cm-1": 52, "speed_km_per_s": 5.6, "lifetime_ps": 15, "percent_of_heat": 2.6}, {"branch": 5, "at": "q = (1/7, 1/7, 1/5)", "equivalent_wavevectors": 12, "frequency_cm-1": 84, "speed_km_per_s": 5.0, "lifetime_ps": 11, "percent_of_heat": 2.4}, {"branch": 2, "at": "q = (0, 1/7, 1/5)", "equivalent_wavevectors": 6, "frequency_cm-1": 31, "speed_km_per_s": 3.4, "lifetime_ps": 35, "percent_of_heat": 2.1}, {"branch": 2, "at": "q = (1/7, 0, 0)", "equivalent_wavevectors": 6, "frequency_cm-1": 30, "speed_km_per_s": 3.6, "lifetime_ps": 23, "percent_of_heat": 2.0}, {"branch": 5, "at": "q = (1/7, 1/7, 2/5)", "equivalent_wavevectors": 12, "frequency_cm-1": 85, "speed_km_per_s": 4.6, "lifetime_ps": 11, "percent_of_heat": 1.8}, {"branch": 1, "at": "q = (0, 1/7, 1/5)", "equivalent_wavevectors": 6, "frequency_cm-1": 24, "speed_km_per_s": 2.4, "lifetime_ps": 49, "percent_of_heat": 1.5}], "heat_capacity_weighted_anharmonic_linewidth_percent_of_frequency": 1.0, "cubic_forces_at_classical_thermal_displacements_percent_of_harmonic": 20, "four_phonon_percent_of_heat_carrying_phonons_scattering": 3, "tunnelling_percent_of_conductivity": 6}, "ground_state": {"method": "r²SCAN+rVV10", "program": "dft", "energy_above_hull_meV_per_atom": 34, "magnetic_order": "ferromagnetic", "kind_of_order_is_decided_in_this_method": false}, "notes_on_the_results": {"notes": ["In r²SCAN+rVV10 the crystal has no gap, or one of under 0.1 eV. Heat that electrons carry, which is most of a good metal's, is left out, and so is their scattering of phonons. In our test, InAs, InSb and black phosphorus, whose calculated gaps are under 0.1 eV, came within 13% of their measured conductivities. Cu, TiC and θ-TaN came within 15% of the lattice's part in published calculations that have that scattering, but W was 4 times as high. Al was about 2 to 3.5 times as high as published even without it. TiN, HfN, TaC and NbC, which were checked for their high values, were 4 to 9 times as high as published lattice parts.", "The conductivity would be 4% higher without four-phonon scattering, and 1% lower in the relaxation-time approximation.", "Our own correction for the longest sound waves, which phono3py's mesh samples poorly, gives 10% of the conductivity.", "The grains' walls are taken to scatter every phonon. The conductivity in grains includes 0.44 W/(m K) of tunnelling, which was calculated again with the walls' scattering added to the modes' widths. The values by axis within one grain include tunnelling.", "Tunnelling isn't calculated again for the mean values without four-phonon scattering and with one isotope of each element, but is held at 0.44 W/(m K).", "By the fitted force constants, the lowest optical mode at Γ is 39 cm⁻¹, moving the atoms mostly perpendicular to c, with 51% of its kinetic energy on S (20% on S3 and 18% on S4) and 49% on Mn (36% on Mn2 and 12% on Mn1); and the lowest mode of the waves that double the cell, at A, is 27 cm⁻¹, moving the atoms mostly perpendicular to c, with 53% of its kinetic energy on S (21% on S3 and 18% on S4) and 47% on Mn (35% on Mn2 and 12% on Mn1). Under 40 cm⁻¹ the fit can be off by tens of cm⁻¹, and can hide a weak instability. A mode can be low because its atoms are heavy, so these shares needn't show which atom is held most loosely.", "A separate calculation of its harmonic spectrum, by frozen waves, found no imaginary mode at its own wavevectors.", "The remaining notes are on the crystal's structure and ground state.", "The magnetic order is undecided, since the lowest states are too close to rank with confidence."]}, "run_times": {"this_property": ["Drawing of randomly displaced supercells: 2 s on 4 vCPUs (AMD EPYC).", "r²SCAN+rVV10 single point, 60 runs (spin-polarised): from 61 s (75 atoms, 16 k-points) to 4.3 min (125 atoms, 18 k-points) on 16 vCPUs, summing to 2.4 h.", "phono3py and FourPhonon, phonon Boltzmann transport with three-phonon scattering and randomly sampled four-phonon processes, after a fit of force constants to given forces (25 atoms, 245 three-phonon q-points): 5.5 min on 16 vCPUs (AMD EPYC).", "Together these used 40 vCPU-hours."]}}